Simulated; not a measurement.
{"formula": "Y2MgC", "space_group": "P6_3/mmc", "property": "magnetic ground state among collinear orders", "method": {"name": "r²SCAN", "program": "dft", "known_error": "On metals with no moment on V to Ni or in an f shell in our tests, it told rightly whether a magnet has a net moment or is an antiferromagnet in 4 of 7, gave moments to 7 of 18 that have no magnetic order, and made weak magnets' moments several times too large. Its competing phases and elements may have used any of our builds. Put on one zero, their energies agreed within 0.13 meV per atom in nine of ten, but about one magnetic run in fifty ended in another state."}, "notes": ["The moments are spins alone, and a site's is that within a sphere whose radius is about 0.4 of its atom's shortest bond."], "caution": "Some of these results are doubtful; see the notes after them.", "values": {"magnetic_order": "antiferromagnetic", "kind_of_order_is_decided_in_this_method": true, "net_moment_μB_per_formula_unit": 0.0, "site_moments_μB": {"Y": [0.08, -0.08]}, "list_of_orders": [{"order": "the ground state's order", "energy_meV_per_magnetic_atom": -21}, {"order": "parallel spins", "energy_meV_per_magnetic_atom": 0}, {"order": "no moments", "energy_meV_per_magnetic_atom": 17.9}]}, "structure": {"cell": {"a": 3.585, "c": 17.239}, "sites": [["Y", "4f", "1/3", "2/3", 0.5783], ["Mg", "2c", "1/3", "2/3", 0.25], ["C", "2a", 0, 0, 0]], "relaxed_in": "r²SCAN", "starting_structure": "a calculated one from the Alexandria database"}, "ground_state": {"method": "r²SCAN", "program": "dft", "energy_above_hull_meV_per_atom": 27}, "notes_on_the_results": {"notes": ["By their coarse meshes of k-points, the list's energies can be several meV off.", "Spins are parallel out to 4.94 Å, and opposed in all of the Y–Y pairs at 5.92 Å and in none at 6.11 Å. The spins form (001) layers 2.7 to 5.9 Å apart, two up and two down. Only some starts reach its moments, and DFT often gives such a metal moments that the real one lacks, so this one's may not be real.", "This is the lowest state found from seven collinear starts. The list's distances and energies, per Y, are from rougher runs with fewer k-points, on the structure relaxed from parallel spins. With the two compared states relaxed and with the full k-points, this state lies 20 meV per Y below parallel spins. Most of the moment lies outside the spheres of the atoms that count as magnetic, so these energies aren't couplings between those atoms' spins."]}}